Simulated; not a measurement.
{"formula": "Sc4Se2S", "space_group": "Cmmm", "property": "band gap", "method": {"name": "HSE06, without phonons or spin–orbit coupling", "program": "dft", "known_error": "In our tests HSE06 closed several narrow gaps, of up to 0.3 eV, and an optical one of 0.75 eV. A zero can also be false where the real crystal has a lower symmetry."}, "notes": ["The calculation keeps the crystal's symmetry, so it could miss a gap that needs orbitals or charges to order, or atoms to pair."], "structure": {"cell": {"a": 7.479, "b": 10.537, "c": 3.76}, "sites": [["Sc", "4g", 0.2598, 0, 0], ["Sc", "4j", 0, 0.2568, 0.5], ["Se", "4e", 0.25, 0.25, 0], ["S", "2c", 0.5, 0, 0.5]], "relaxed_in": "r²SCAN", "starting_structure": "a calculated one from the Alexandria database"}, "values": {"band_gap_eV": 0.0}, "ground_state": {"method": "r²SCAN", "program": "dft", "energy_above_hull_meV_per_atom": 96, "band_gap_eV": 0.0, "magnetic_order": "none"}, "run_times": {"this_property": ["HSE06 single point with band energies (7 atoms, 147 k-points, bands at 13 k-points): 3.0 min on 16 vCPUs (AMD EPYC)."]}}